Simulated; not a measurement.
{"formula": "SrC2", "space_group": "C2/c", "property": "pair of antisites", "of": {"defect": "C and Sr on each other's sites", "charge": 0}, "method": {"name": "r²SCAN supercell, relaxed in a fixed cell", "program": "dft", "known_error": "It wasn't checked against measurement; in our tests larger cells changed it by up to 0.52 eV, and may change it by more where the two atoms aren't neighbours or leave their sites."}, "notes": ["DFT relaxed at least one pair, and any others may have been relaxed only by a learned potential (PET-OMat).", "Only the neutral defect was calculated, though in a crystal with a gap a charged one may cost less.", "The remaining notes are on the crystal's structure and ground state.", "The gap in r²SCAN is typically 20 to 30% too narrow, by our tests."], "caution": "Some of these results are doubtful; see the notes after them.", "values": {"energy_to_exchange_two_nearby_atoms_eV": null}, "structure": {"cell": {"a": 7.04, "b": 4.457, "c": 7.718, "beta": 107.35}, "sites": [["Sr", "4e", 0, 0.1796, 0.25], ["C", "8f", 0.2221, 0.3543, 0.9439]], "relaxed_in": "r²SCAN", "starting_structure": "a calculated one from the Materials Project"}, "ground_state": {"method": "r²SCAN", "program": "dft", "energy_above_hull_meV_per_atom": 7, "magnetic_order": "none"}, "notes_on_the_results": {"notes": ["Its energy isn't settled. No pair that was calculated stays exchanged: on relaxing, an atom goes back to its own site."]}, "run_times": {"this_property": ["The learned potential PET-OMat, relaxations of a supercell with an antisite pair, 2 runs (72 atoms): 1.7 min (4 defect positions) and 1.9 min (1 defect position) on 16 vCPUs (AMD EPYC).", "r²SCAN relaxation in a fixed cell, 8 runs (72 atoms, 4 k-points): from 30 s (spin-polarised, 7 steps) to 78 s (27 steps) on 16 vCPUs (AMD EPYC), summing to 7.3 min.", "r²SCAN single point, 10 runs (72 atoms, 4 k-points, spin-polarised): 14 to 31 s each on 16 vCPUs (AMD EPYC), summing to 3.9 min.", "r²SCAN single point, 2 runs (6 atoms): 5 s (48 k-points) and 8 s (192 k-points) on 4 vCPUs (AMD EPYC).", "Together these used 4.0 vCPU-hours.", "Its runs, timed or not, include those on the perfect crystal."]}}